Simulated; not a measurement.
{"formula": "Sr3Rh6As5", "space_group": "Pmmn", "property": "plasma frequency and Fermi velocity", "method": {"name": "r²SCAN", "program": "The DFT code and BoltzTraP2 26.3.1", "known_error": "In our tests on 28 metals, its plasma frequencies missed the measured ones by 13% in the median and were mostly too high, most of all in the magnets Fe and FeSn, at 1.7 and 2.6 times the measured."}, "notes": ["BoltzTraP2 interpolated the bands from 1274 irreducible k-points. The sums over the Fermi surface are at 300 K, without spin–orbit coupling. The plasma frequency is Drude's, unscreened. All electrons are taken to have one mean free path λ, which isn't calculated. Correlations that make electrons heavier are left out."], "values": {"plasma_frequency_eV": 2.42, "rms_fermi_velocity_1e5_m_per_s": 3.27, "resistivity_times_mean_free_path_1e-16_ohm_m2": 30.1, "lowest_plasma_frequency_eV": 1.03, "highest_plasma_frequency_eV": 3.17, "resistivity_times_mean_free_path_along_best_axis_1e-16_ohm_m2": 18.6, "resistivity_times_mean_free_path_along_worst_axis_1e-16_ohm_m2": 127}, "structure": {"origin_choice": 2, "cell": {"a": 4.038, "b": 12.677, "c": 10.407}, "sites": [["Sr", "2a", 0.25, 0.25, 0.2422], ["Sr", "4e", 0.25, 0.5989, 0.2461], ["Rh", "2b", 0.25, 0.75, 0.0018], ["Rh", "2b", 0.25, 0.75, 0.5218], ["Rh", "4e", 0.25, 0.0804, 0.4894], ["Rh", "4e", 0.25, 0.5474, 0.9065], ["As", "2a", 0.25, 0.25, 0.6057], ["As", "4e", 0.25, 0.1285, 0.9899], ["As", "4e", 0.25, 0.5729, 0.6502]], "relaxed_in": "r²SCAN", "starting_structure": "a calculated one from the Alexandria database"}, "ground_state": {"method": "r²SCAN", "program": "dft", "energy_above_hull_meV_per_atom": 21, "magnetic_order": "none"}, "notes_on_the_results": {"notes": ["The plasma frequency is 3.17 eV along a, 2.54 along b and 1.03 along c, with a root mean square of 2.42. On their own k-mesh, these sums have 0.40 states per eV and atom at the Fermi level.", "The resistivity times λ is 18.6 × 10⁻¹⁶ Ω m² along a, 26.2 along b and 127 along c, with a harmonic mean of 30.1."]}, "run_times": {"this_property": ["r²SCAN single point with band energies, 11 runs (28 atoms, 80 k-points): from 23 s (bands at 36 k-points) to 4.8 min (bands at 320 k-points) on 16 vCPUs (Intel Xeon), summing to 28 min.", "BoltzTraP2, band interpolation and Boltzmann transport, 5 runs (28 atoms): from 1 s (16 bands, 36 irreducible k-points) to 11 s (16 bands, 1,274 irreducible k-points) on 4 vCPUs (AMD EPYC), summing to 17 s.", "Together these used 7.4 vCPU-hours."]}}